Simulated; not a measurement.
{"formula": "Ag2SnSeS2", "space_group": "Cmc2_1", "property": "orbital make-up of the electronic states", "method": {"name": "r²SCAN+rVV10, with Löwdin's projections of the states", "program": "our DFT code", "known_error": "In our tests on 61 crystals, our DFT code and VASP agreed within 0.05 eV on a centre and 1 point on a share nine times in ten, but another choice of orbitals often changes a share by 10 to 60% of itself, and typically moves a centre by 0.1 eV, or by 0.3 for an early metal's d and 0.7 for a metal's p."}, "notes": ["Our DFT code projects the states on free atoms' orbitals, made orthogonal by Löwdin's method, and our own script averages over energy, so counts and shares are approximate.", "A shell's centre is the mean energy of the middle 80% of its filled states, over all its element's atoms, and its marks are the means around their 10% and 90% points. Its count includes its share of the bonds, so a formally empty shell has one too.", "The shares of the highest filled and the lowest empty state are means over any states that are degenerate with them. Those within 0.3 eV can differ, since a flatter band nearby can outweigh that state.", "These states are calculated without spin–orbit coupling, which would split Se 4p and Sn 5p.", "The remaining notes are on the crystal's structure and ground state.", "r²SCAN+rVV10 puts Cu's and Ag's filled d levels too high, so such a compound's gap is typically 0.6 to 1.1 eV too narrow, and can close."], "caution": "Some of these results are doubtful; see the notes after them.", "values": {"filled_shells": {"Ag 4d": {"electrons_per_atom": 9.8, "centre_eV": -3.18, "lower_mark_eV": -4.5, "upper_mark_eV": -1.3}, "Sn 5s": {"electrons_per_atom": 1.2, "centre_eV": -8.71, "lower_mark_eV": -14.1, "upper_mark_eV": -5.2}, "Sn 5p": {"electrons_per_atom": 2.0, "centre_eV": null, "lower_mark_eV": null, "upper_mark_eV": -1.8}, "Se 4p": {"electrons_per_atom": 4.6, "centre_eV": -3.29, "lower_mark_eV": -5.9, "upper_mark_eV": -0.9}, "S 3p": {"electrons_per_atom": 4.8, "centre_eV": -3.1, "lower_mark_eV": -5.3, "upper_mark_eV": -0.6}}, "shares_within_0.3_eV_of_the_valence_band_top_percent": {"S 3p": 53, "Ag 4d": 32, "Se 4p": 10, "Sn 5p": 2, "the rest": 3}, "shares_within_0.3_eV_of_the_conduction_band_bottom_percent": {"Sn 5s": 19, "S 3p": 18, "Se 4p": 15, "Ag 4d": 4, "Sn 5p": 1, "the rest": 42}, "shares_of_the_highest_filled_state_percent": {"S 3p": 50, "Ag 4d": 31, "Se 4p": 15, "Sn 5p": 1, "the rest": 2}, "shares_of_the_lowest_empty_state_percent": {"Sn 5s": 21, "Se 4p": 13, "S 3p": 11, "Ag 4d": 2, "Sn 5p": 1, "the rest": 52}}, "structure": {"cell": {"a": 12.282, "b": 7.174, "c": 6.843}, "sites": [["Ag", "8b", 0.1741, 0.1448, 0], ["Sn", "4a", 0, 0.3286, 0.4623], ["Se", "4a", 0, 0.3274, 0.845], ["S", "8b", 0.164, 0.1797, 0.3644]], "relaxed_in": "r²SCAN+rVV10", "starting_structure": "a calculated one from the Alexandria database"}, "ground_state": {"method": "r²SCAN+rVV10", "program": "our DFT code", "energy_above_hull_meV_per_atom": 40, "magnetic_order": "none"}, "notes_on_the_results": {"notes": ["Part of Sn 5p lies far down, among the s bands, which pull its lower mark down to −13.3 eV, and can pull its centre too, which comes out at −5.84 eV, so neither is given as a value.", "Energies are from the valence-band top, and states are counted down to −12 eV, or −17 for Sn 5s, Sn 5p, Se 4p and S 3p. A shell may have gaps between its marks, so its centre is a mean and needn't be a level. Weight in a distant band can pull a mark far out, and the centre too.", "At the conduction-band bottom the band is so light that few k-points lie near it, so the shares within 0.3 eV of it may be off by 10 points.", "The rest of the states lies in shells that aren't named, such as most elements' outer s, or in no orbital, as between the atoms. At the conduction-band bottom it is so large that the named shells are a poor description. Most metals' empty p shells aren't projected on, so their neighbours' counts and shares take in part of that weight."]}, "run_times": {"this_property": ["Our DFT code, r²SCAN+rVV10 single point with density of states (12 atoms, 5×5×5 k-mesh, 648-point k-mesh for the density of states): 24 s on 16 vCPUs (AMD EPYC)."]}}